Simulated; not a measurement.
{"formula": "Bi12TiO20", "space_group": "I23", "property": "point defect", "of": {"defect": "interstitial O"}, "method": {"name": "r²SCAN supercell at one k-point, searched from several starting structures in PBEsol, relaxed in VASP, given its energies by single points in our DFT code, corrected for its size, and set against HSE06's band edges", "program": "VASP 6.6.1 for the supercells' structures, with our DFT code for their energies, our DFT code for the band edges and the permittivity, and pydefect 0.10.1 for the correction", "known_error": "This sort of defect wasn't checked systematically, but donors' levels deeper than 0.1 eV were 0.4 eV from measured ones on average, and anion vacancies' 0.6 eV; formation energies were 0.5 eV off for Schottky and Frenkel pairs, nearly all in halides, and a like calculation of neutral oxygen vacancies was 0.8 eV off. All those tests but the oxygen vacancies' had VASP's energies for the supercells, and not our DFT code's. The cells weren't relaxed again in our DFT code, which would usually change the energies only slightly."}, "notes": ["Each charge's spin was chosen at a k-point that splits degenerate levels, and in PBEsol unless another came close there, so a higher one may be the true one. Only its likeliest places were calculated, so a lower one may have been missed. Only the nearest neighbours are listed, so longer bonds may be left out. In such a compound of Bi and Ti, HSE06's gap may be too wide as well as too narrow, and the levels' depths err with it. The edges' error also passes into the formation energies of charged states, and of those with a shallow or localised carrier.", "The remaining notes are on the crystal's structure and ground state.", "With spin–orbit coupling a gap in r²SCAN is usually too narrow, so it needn't be nearer the real one than the gap without."], "caution": "The crystal's structure or ground state is in some doubt; see the notes after the results.", "values": {"host_band_gap_eV": 3.53, "stable_charges": [2, 0, -2], "further_charges_may_be_stable": true, "transition_levels": [{"charges": "+2/0", "above_valence_band_eV": 1.1, "below_conduction_band_eV": 2.43}, {"charges": "0/-2", "above_valence_band_eV": 1.49, "below_conduction_band_eV": 2.04}], "formation_energy_with_fermi_level_at_valence_band_top_eV": {"+2": 0.12, "+1": 1.35, "0": 2.31, "-1": 3.88, "-2": 5.28}, "formation_energy_with_fermi_level_in_mid_gap_eV": 1.75, "growth_for_these_energies": {"favours_the_defect": "most", "chemical_potentials_from_elements_at_0_K_eV": {"O": -1.1}, "in_equilibrium_with": ["O₂ gas at 1000 K and 1 bar"]}, "opposite_growth": {"chemical_potentials_from_elements_at_0_K_eV": {"O": -2.16}, "in_equilibrium_with": ["elemental Bi", "solid Bi₄Ti₃O₁₂ from the Materials Project"], "adds_to_formation_energy_eV": 1.06}}, "structure": {"cell": {"a": 10.216}, "sites": [["Bi", "24f", 0.0159, 0.1769, 0.3189], ["Ti", "2a", 0, 0, 0], ["O", "8c", 0.1932, 0.1932, 0.1932], ["O", "8c", 0.3967, 0.3967, 0.3967], ["O", "24f", 0.0125, 0.3667, 0.7479]], "relaxed_in": "r²SCAN", "starting_structure": "a calculated one from the Materials Project"}, "ground_state": {"method": "r²SCAN", "program": "our DFT code", "energy_above_hull_meV_per_atom": 0, "magnetic_order": "none"}, "notes_on_the_results": {"notes": ["Charges from +2 to −2 were calculated, in a supercell of 66 atoms whose images lie 10.2 Å apart. There, at one mean-value k-point, away from Γ, VASP relaxed 15 defect structures with PBEsol, and then, with r²SCAN, the best at each charge that the defect held. A relaxation stops, often at its first step in the second functional, once it is predicted to gain under 4 meV more in the first or 8 meV in the second, and that gain is counted. One that runs out of steps may have up to 50 meV left. The size correction (after Kumagai and Oba) uses a static permittivity of 42.", "Aligned by the mean electrostatic potential, HSE06's valence-band top lies 0.49 eV below r²SCAN's, and its conduction-band bottom 0.21 eV above r²SCAN's, whose gap is 2.83 eV with the supercell's settings. These values leave out spin–orbit coupling, which narrows the ground state's gap by 0.29 eV. Unless it is said below, a deep level stays put while those edges move, so its depth changes by that edge's shift.", "The formation energies and levels are from single points in our DFT code with r²SCAN, at the same k-point, on the structures that VASP relaxed: the perfect cell's and the defect's at charges of +2, +1, 0, −1 and −2, and also as the trapped hole distorts it. The elements' energies are our DFT code's too, as the chemical potentials are. The structures, the spins, the orbitals that decide which states count and the relaxation that follows a capture are VASP's. So are r²SCAN's own gap and band edges above.", "The level (+2/0) takes more than one electron at once (negative U), and there the charge +1 lies 0.14 eV higher. The level (0/−2) takes more than one electron at once, but there the charge −1 lies 0.08 eV higher, so near that a negative U isn't shown.", "At a charge of −2, it has 4 Bi at 2.41 Å and 4 O at 2.93 Å. At a charge of 0, it has 1 O at 1.47 Å, and one O atom has moved 0.7 Å off its site. At a charge of +2, it has 2 Bi at 2.09 Å.", "From its element at 0 K, whatever else that would form, it costs 1.10 eV less.", "At a charge of 0 the defect can capture an electron from the conduction-band bottom, which frees 1.96 eV. Its luminescence isn't settled, since with the atoms held the charge of −1 didn't stay on the defect, so these numbers are only for information. The atoms then rearrange, by 21.8 amu^½ Å in mass-weighted distance, and give 2.22 eV to phonons, which is more than that, so it gives off no light. Of that relaxation, 0.16 eV is the correction for the cell's size, mostly for the ions' polarisation beyond it. The motion and its forces are only those within the cell. An atom moves by 1.5 Å or more, so that distance is too long if a like site lies nearer. By the forces that set off that motion, the phonons' mean energy is 9 meV, and so the Huang–Rhys factor is 260. The two states' parabolas cross 0.01 eV up, which is the classical barrier to capture without light. Any error in HSE06's gap passes into these energies. This capture is at the level (0/−1), 1.57 eV above the valence-band top and 1.96 eV below the conduction-band bottom. That isn't among the levels above, since the state at a charge of −1 misses being stable by 0.08 eV where it comes nearest. In that state, with one unpaired electron and 59% of the atoms' spin on one O, it has 4 Bi at 2.47 to 2.50 Å and 8 O at 2.91 to 2.96 Å.", "O₂ is taken as no richer than at 1000 K and 1 bar, and all else is at 0 K. With the Fermi level less than 0.89 eV below the conduction-band bottom its energy is below zero, so it would form until it had pushed the Fermi level back.", "The remaining notes are on the crystal's structure and ground state.", "The ground state's band edges weren't searched for again with spin–orbit coupling, so its gap with that may be too wide.", "Without spin–orbit coupling, a wide gap in r²SCAN of an oxide of Bi is typically within about 10% of the measured edge of absorption."]}, "run_times": {"this_property": ["Our DFT code, r²SCAN single point (33 atoms, 5×5×5 k-mesh): 18 s on 16 vCPUs (AMD EPYC).", "Our DFT code, r²SCAN single point, 7 runs (1 k-point): from 39 s (67 atoms) to 1.9 min (66 atoms) on 4 vCPUs (Intel Xeon), summing to 7.8 min.", "Our DFT code, HSE06 single point with band energies (33 atoms, 3×3×3 k-mesh, bands at 2 k-points): 2.4 min on 16 vCPUs (AMD EPYC).", "Our DFT code, r²SCAN single point with band energies, 2 runs (33 atoms, 32 k-points): 29 s (bands at 4 k-points) and 64 s (bands at 12 k-points) on 4 vCPUs.", "Our DFT code, r²SCAN DFPT Γ-point phonons, permittivity and Born charges with their ground state (33 atoms, 3×3×3 k-mesh, further k-points of its own for the field's response): 3.2 min on 16 vCPUs (AMD EPYC).", "pydefect, finite-size charge corrections, 27 runs: 2 to 7 s each on 4 vCPUs (AMD EPYC), summing to 83 s.", "Its runs, timed or not, include those on the perfect crystal, and any on an element, but not those behind its hull of competing phases."]}}